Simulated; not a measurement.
{"formula": "MoTeSe", "space_group": "P-6m2", "property": "band gap under pressure", "method": {"name": "r²SCAN+rVV10, from cells of slightly less and more volume with the shape and atoms relaxed, at 0 K", "program": "dft", "known_error": "In our tests of r²SCAN on nine mostly stiff crystals without moments, the gap's dE/d ln V was on average 1.0 eV from the measured one and its dE/dP 7 meV per GPa, though a soft crystal's error per GPa can be many times that."}, "notes": ["Its molecules, chains or layers are only weakly bound to one another, so the modulus, and any slope per GPa, is rough.", "The slopes leave out spin–orbit coupling, which can change them.", "The remaining notes are on the crystal's structure and ground state.", "Without spin–orbit coupling, a narrow gap in r²SCAN+rVV10 of a compound of Sb, Te, Hg or Tl can be too wide as well as too narrow.", "With spin–orbit coupling a gap in r²SCAN+rVV10 is usually too narrow, so it needn't be nearer the real one than the gap without."], "values": {"gap_slope_with_pressure_meV_per_GPa": 46.9, "gap_slope_with_log_volume_eV": -1.72, "least_direct_gap_slope_with_log_volume_eV": -1.72, "hydrostatic_bulk_modulus_GPa": 36.6}, "structure": {"cell": {"a": 3.418, "c": 13.646}, "sites": [["Mo", "1a", 0, 0, 0], ["Mo", "1d", "1/3", "2/3", 0.5], ["Te", "2g", 0, 0, 0.365], ["Se", "2h", "1/3", "2/3", 0.1188]], "relaxed_in": "r²SCAN+rVV10", "starting_structure": "a calculated one from the Alexandria database"}, "ground_state": {"method": "r²SCAN+rVV10", "program": "dft", "energy_above_hull_meV_per_atom": 31, "band_gap_eV": 0.54, "band_gap_with_spin_orbit_eV": 0.42, "magnetic_order": "none"}, "notes_on_the_results": {"notes": ["With 2% less and more volume (steps of 0.02 in ln V), and the shape and atoms relaxed, the pressure changes by +0.82 and −0.65 GPa, which is a bulk modulus of 36.6 GPa. Each 1% of volume changes a by 0.15% and c by 0.71%.", "The r²SCAN+rVV10 gap changes by +34 meV when squeezed and by −35 meV when stretched, so dE/d ln V is −1.72 eV and dE/dP is 46.9 meV per GPa.", "The gap stays direct, so the least direct gap has nearly the same slope."]}, "run_times": {"this_property": ["r²SCAN+rVV10 relaxation in a fixed cell, 7 runs (6 atoms, 363 k-points): from 18 s (1 step) to 39 s (4 steps) on 4 vCPUs (Intel Xeon), summing to 3.5 min.", "r²SCAN+rVV10 single point with band energies, 3 runs (6 atoms, 243 k-points, bands at 46 k-points): 18 to 28 s each on 4 vCPUs (Intel Xeon), summing to 72 s.", "Together these used 19 vCPU-minutes."]}}